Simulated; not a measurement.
{"formula": "AgAlCr4S8", "space_group": "F-43m", "property": "lattice thermal conductivity", "of": {"temperature_K": 300}, "method": {"name": "the phonons' Boltzmann equation with three-phonon, four-phonon and isotope scattering but none by spins, and wave-like tunnelling between branches, on forces from r²SCAN", "program": "The DFT code, phono3py 4.13 and FourPhonon 1.3, with our own scripts for the force constants", "known_error": "In our test of r²SCAN near 300 K on 44 crystals that are bonded in three dimensions, it lay typically 13% above single crystals' measured values and 50% above polycrystals', and one in ten was off by a factor of 2. None of those was a metal or a magnet, or held hydrogen."}, "notes": ["The crystal is taken as perfectly ordered, and any mixing of its elements on one kind of site, as in a solid solution, would usually lower the conductivity, and greatly if their masses differ widely.", "The conductivity is a mean over directions, for the perfect lattice as it is at 0 K, whether or not that survives to this temperature.", "The force constants were fitted to the forces in 28 randomly displaced supercells, with Born charges found by perturbation theory with PBEsol+U, on the crystal as relaxed in that, with a U of 2.8 eV on Cr.", "The strongest bonds set the cubic forces' share, which says little of a loosely held atom.", "The carriers' medians are weighted by the heat that each mode carries, and that of the free path needn't be the product of the other two. These medians follow whichever modes still carry the heat, so more scattering can raise them.", "Branches are counted from the lowest at each wavevector.", "The phonons' mesh has 729 wavevectors, and a listed mode's share of the heat is that of all its equivalent wavevectors together. The modes nearest Γ also stand for the longer waves that the mesh misses, so their shares, and those of the lowest frequencies, depend on the mesh.", "Tunnelling between branches is in the conductivity, and is left out of the shares of the heat and of the medians.", "An element's sites are numbered in the order in which the structure lists them.", "The heat capacity and the diffusivity too are the vibrations' alone.", "Wavevectors q are in the reciprocal axes of the conventional cell.", "The remaining notes are on the crystal's structure and ground state.", "r²SCAN can choose the wrong magnetic order, or give one to a crystal that really has none."], "caution": "The crystal's structure or ground state is in some doubt; see the notes after the results.", "values": {"conductivity_W_per_m_K": 7.8, "isotopically_pure_conductivity_W_per_m_K": 7.9, "conductivity_in_100_nm_grains_W_per_m_K": 3.6, "frequency_below_which_heat_is_carried_in_100_nm_grains_cm-1": {"50%": 68, "90%": 212}, "percent_of_heat_by_the_lowest_three_branches_in_100_nm_grains": 57, "lattice_thermal_diffusivity_mm2_per_s": 4.0, "isochoric_heat_capacity_MJ_per_m3_K": 1.97, "heat_carriers": {"median_free_path_nm": 120, "median_speed_km_per_s": 2.9, "median_lifetime_ps": 43, "percent_of_heat_capacity_that_carries_half_the_heat": 0.38}, "frequency_below_which_heat_is_carried_cm-1": {"50%": 40, "90%": 168}, "percent_of_heat_by_frequency_cm-1": {"0 to 25": 25, "25 to 50": 35, "50 to 75": 17, "75 to 100": 2, "100 to 125": 5, "125 to 150": 3, "150 to 175": 3, "175 to 200": 2, "200 to 225": 3, "over 225": 3}, "percent_of_heat_by_branch": {"1": 27, "2": 31, "3": 22, "4": 1, "5": 3, "6": 2, "7 to 42": 15}, "modes_that_carry_the_most_heat": [{"branch": 3, "at": "q = (1/9, 1/9, 1/9)", "equivalent_wavevectors": 8, "frequency_cm-1": 39, "speed_km_per_s": 5.9, "lifetime_ps": 76, "percent_of_heat": 11.1}, {"branch": 2, "at": "q = (1/9, 1/9, 1/9)", "equivalent_wavevectors": 8, "frequency_cm-1": 19, "speed_km_per_s": 2.9, "lifetime_ps": 260, "percent_of_heat": 9.0}, {"branch": 1, "at": "q = (1/9, 1/9, 1/9)", "equivalent_wavevectors": 8, "frequency_cm-1": 19, "speed_km_per_s": 2.9, "lifetime_ps": 260, "percent_of_heat": 9.0}, {"branch": 3, "at": "q = (2/9, 0, 0)", "equivalent_wavevectors": 6, "frequency_cm-1": 43, "speed_km_per_s": 5.6, "lifetime_ps": 50, "percent_of_heat": 4.6}, {"branch": 1, "at": "q = (2/9, 0, 0)", "equivalent_wavevectors": 6, "frequency_cm-1": 24, "speed_km_per_s": 3.1, "lifetime_ps": 130, "percent_of_heat": 3.7}, {"branch": 2, "at": "q = (2/9, 0, 0)", "equivalent_wavevectors": 6, "frequency_cm-1": 24, "speed_km_per_s": 3.1, "lifetime_ps": 130, "percent_of_heat": 3.7}, {"branch": 2, "at": "q = (1/3, 1/9, 1/9)", "equivalent_wavevectors": 24, "frequency_cm-1": 37, "speed_km_per_s": 2.7, "lifetime_ps": 48, "percent_of_heat": 3.1}, {"branch": 2, "at": "q = (2/9, 2/9, 0)", "equivalent_wavevectors": 12, "frequency_cm-1": 33, "speed_km_per_s": 3.1, "lifetime_ps": 66, "percent_of_heat": 3.0}], "heat_capacity_weighted_anharmonic_linewidth_percent_of_frequency": 0.68, "cubic_forces_at_classical_thermal_displacements_percent_of_harmonic": 17, "four_phonon_percent_of_heat_carrying_phonons_scattering": 6, "tunnelling_percent_of_conductivity": 2}, "structure": {"cell": {"a": 10.09}, "sites": [["Ag", "4a", 0, 0, 0], ["Al", "4c", 0.25, 0.25, 0.25], ["Cr", "16e", 0.628, 0.628, 0.628], ["S", "16e", 0.3816, 0.3816, 0.3816], ["S", "16e", 0.8607, 0.8607, 0.8607]], "relaxed_in": "r²SCAN", "starting_structure": "a calculated one from the Materials Project"}, "ground_state": {"method": "r²SCAN", "program": "dft", "energy_above_hull_meV_per_atom": 0, "magnetic_order": "antiferromagnetic"}, "notes_on_the_results": {"notes": ["The forces are those of the antiferromagnetic state that was calculated, at 0 K. Its spins then have less symmetry than the crystal, so the fit averages the force constants over their domains, and misses the harmonic forces by 2.4%. Heat that the spins carry is left out, and so is their scattering of phonons. That scattering would lower the lattice's part, above all where the spins are disordered. In our test at 300 K, MnF₂, MnO and MnTe, and NiO and Fe₂O₃ with a U, came out at 0.7 to 1.4 times their measured conductivities, but Cr₂O₃ at 3.4 times.", "The conductivity would be 6% higher without four-phonon scattering, and unchanged in the relaxation-time approximation.", "Our own correction for the longest sound waves, which phono3py's mesh samples poorly, gives 18% of the conductivity.", "The grains' walls are taken to scatter every phonon. The conductivity in grains includes 0.14 W/(m K) of tunnelling, which was calculated again with the walls' scattering added to the modes' widths.", "By the fitted force constants, the lowest optical mode at Γ is 94 cm⁻¹, with 72% of its kinetic energy on Ag, 16% on S and 11% on Cr; and the lowest mode of the waves that double the cell, at L, is 62 cm⁻¹, moving the atoms mostly across the wavevector, with 49% of its kinetic energy on Ag, 27% on S (19% on S2) and 24% on Cr. A mode can be low because its atoms are heavy, so these shares needn't show which atom is held most loosely.", "A separate calculation of its harmonic spectrum, by frozen waves, found no imaginary mode at its own wavevectors.", "The remaining notes are on the crystal's structure and ground state.", "In its magnetic order, a distortion strains the crystal by up to 0.2%, which is averaged out in the structure that is given.", "Without a U, the gap in r²SCAN of a compound with moments on an open d shell can be several times too narrow."]}, "run_times": {"this_property": ["Drawing of randomly displaced supercells: 2 s on 4 vCPUs (AMD EPYC).", "r²SCAN single point, 32 runs (spin-polarised): from 32 s (84 atoms, 4 k-points) to 3.5 min (140 atoms, 12 k-points) on 16 vCPUs (AMD EPYC), summing to 41 min.", "PBEsol+U single point, 2 runs (28 atoms, spin-polarised): 41 s (36 k-points) and 68 s (72 k-points) on 4 vCPUs (AMD EPYC).", "PBEsol+U relaxation (28 atoms, 36 k-points, spin-polarised, 5 steps): 26 s on 16 vCPUs (AMD EPYC).", "PBEsol+U single point with band energies, 2 runs (28 atoms, 72 k-points, spin-polarised): 27 s (bands at 6 k-points) and 45 s (bands at 29 k-points) on 16 vCPUs (AMD EPYC).", "PBEsol+U DFPT permittivity and Born charges with their ground state (28 atoms, 75 k-points, 384-point k-mesh for the field's response in a reduced basis, spin-polarised): 6.7 min on 32 vCPUs (AMD EPYC).", "phono3py and FourPhonon, phonon Boltzmann transport with three-phonon scattering and randomly sampled four-phonon processes, after a fit of force constants to given forces (14 atoms, 729 three-phonon q-points): 99 s on 16 vCPUs (AMD EPYC).", "Together these used 15 vCPU-hours."]}}